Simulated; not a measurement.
{"formula": "ZnBeSe2", "space_group": "I-42d", "property": "point defect", "of": {"defect": "Zn on Se's site"}, "method": {"name": "r²SCAN supercell at one k-point, searched from several starting structures in PBEsol, corrected for its size, and set against HSE06's band edges", "program": "VASP 6.6.1, with our DFT code for the band edges and the permittivity, and pydefect 0.10.1 for the correction", "known_error": "This sort of defect wasn't checked systematically, but donors' levels deeper than 0.1 eV were 0.4 eV from measured ones on average, and anion vacancies' 0.6 eV; formation energies were 0.5 eV off for Schottky and Frenkel pairs, nearly all in halides, and a like calculation of neutral oxygen vacancies was 0.8 eV off."}, "notes": ["Charges from +2 to −4 were calculated, in a supercell of 48 atoms whose images lie 10.1 Å apart. There, at one mean-value k-point, away from Γ, VASP relaxed 23 defect structures with PBEsol, and then, with r²SCAN, the best at each charge that the defect held. A relaxation stops, often at its first step in the second functional, once it is predicted to gain under 4 meV more in the first or 8 meV in the second, and that gain is counted. One that runs out of steps may have up to 50 meV left. The size correction (after Kumagai and Oba) uses a static permittivity of 8.6 to 8.7 by axis.", "The remaining notes are on the crystal's structure and ground state.", "The gap in r²SCAN is typically 20 to 30% too narrow, by our tests."], "caution": "Some of these results are doubtful; see the notes after them.", "values": {"host_band_gap_eV": 3.61, "stable_charges": [2, 1, 0, -1, -2], "transition_levels": [{"charges": "+2/+1", "above_valence_band_eV": 1.41, "below_conduction_band_eV": 2.2}, {"charges": "+1/0", "above_valence_band_eV": 1.81, "below_conduction_band_eV": 1.8}, {"charges": "0/-1", "above_valence_band_eV": 2.44, "below_conduction_band_eV": 1.17}, {"charges": "-1/-2", "above_valence_band_eV": 3.19, "below_conduction_band_eV": 0.42}], "formation_energy_with_fermi_level_at_valence_band_top_eV": {"+2": 0.08, "+1": 1.49, "0": 3.3, "-1": 5.74, "-2": 8.93, "-3": 12.62, "-4": 16.91}, "formation_energy_with_fermi_level_in_mid_gap_eV": 3.29, "growth_for_these_energies": {"favours_the_defect": "most", "chemical_potentials_from_elements_at_0_K_eV": {"Zn": 0.0, "Se": -1.7}, "in_equilibrium_with": ["the phases into which the crystal would decompose, in its place", "elemental Zn", "solid ZnSe from the Materials Project"]}, "opposite_growth": {"chemical_potentials_from_elements_at_0_K_eV": {"Zn": -1.7, "Se": 0.0}, "in_equilibrium_with": ["the phases into which the crystal would decompose, in its place", "elemental Se", "solid ZnSe from the Materials Project"], "adds_to_formation_energy_eV": 3.4}, "unpaired_electrons": {"+2": 0, "+1": 1, "0": 0, "-1": 1, "-2": 0}, "capture_of_a_carrier": {"charge_before": 0, "captures": "hole", "zero_phonon_line_eV": 1.81, "relaxation_energy_eV": 0.71, "mean_phonon_energy_meV": 28, "huang_rhys_factor": null, "classical_barrier_to_nonradiative_capture_eV": 0.42, "emission_peak_if_radiative_eV": 1.1, "emission_width_at_300_K_eV": 0.47}}, "structure": {"cell": {"a": 5.434, "c": 10.711}, "sites": [["Zn", "4a", 0, 0, 0], ["Be", "4b", 0, 0, 0.5], ["Se", "8d", 0.2815, 0.25, 0.125]], "relaxed_in": "r²SCAN", "starting_structure": "a calculated one, made by putting other elements into a structure from the Materials Project or the Crystallography Open Database and relaxing it with the learned potential PET-OMat"}, "ground_state": {"method": "r²SCAN", "program": "our DFT code", "energy_above_hull_meV_per_atom": 10, "magnetic_order": "none"}, "notes_on_the_results": {"notes": ["Aligned by the mean electrostatic potential, HSE06's valence-band top lies 0.34 eV below r²SCAN's, and its conduction-band bottom 0.11 eV above r²SCAN's, whose gap is 3.16 eV with the supercell's settings. Unless it is said below, a deep level stays put while those edges move, so its depth changes by that edge's shift.", "At a charge of −2, it has 2 Be at 2.12 to 2.32 Å and 2 Zn at 2.29 to 2.42 Å, where Se had 2 Be at 2.25 Å and 2 Zn at 2.45 Å, and lies 0.7 Å off the site, and one Zn atom has moved 1.5 Å off its site. At a charge of −1, with one unpaired electron and 74% of the atoms' spin on one Zn and two Be, it has 2 Be at 2.21 to 2.25 Å and 2 Zn at 2.50 to 2.52 Å, where Se had 2 Be at 2.25 Å and 2 Zn at 2.45 Å, and lies 0.4 Å off the site, and 2 Zn atoms have moved 0.6 to 0.8 Å off their sites. At a charge of 0, it has 2 Be at 2.24 to 2.53 Å and 2 Zn at 2.48 to 2.52 Å, where Se had 2 Be at 2.25 Å and 2 Zn at 2.45 Å, and lies 0.3 Å off the site, and one Zn atom has moved 0.8 Å off its site. At a charge of +1, with one unpaired electron and 66% of the atoms' spin on two Zn and one Be, it has 2 Be at 2.40 to 2.92 Å and 2 Zn at 2.44 to 2.64 Å, where Se had 2 Be at 2.25 Å and 2 Zn at 2.45 Å, and lies 0.3 Å off the site. At a charge of +2, it has 2 Be at 2.66 to 2.80 Å and 2 Zn at 2.76 Å, where Se had 2 Be at 2.25 Å and 2 Zn at 2.45 Å.", "At a charge of −4 it or the atoms near it can rearrange, but the best such structure that was found misses being stable by 0.76 eV where it comes nearest: it has 2 Be at 2.15 to 2.18 Å and 3 Zn at 2.25 to 2.35 Å, where Se had 2 Be at 2.25 Å and 2 Zn at 2.45 Å, and lies 0.4 Å off the site, and one Zn atom has moved 1.8 Å towards the defect's site.", "These energies put the crystal 10 meV per atom above its competing phases of other formulas, which is within the functional's error, so it is taken as level with them, which narrows the chemical potentials' range or fixes them.", "At a charge of 0 the defect can capture a hole from the valence-band top, which frees 1.81 eV. The atoms then move, by 11.5 amu^½ Å in mass-weighted distance, and give 0.71 eV to phonons, so the emission peaks at 1.10 eV. Of that relaxation, 0.11 eV is the correction for the cell's size, mostly for the ions' polarisation beyond it. The motion and its forces are only those within the cell. By the forces that set off that motion, the phonons' mean energy is 28 meV, and so the Huang–Rhys factor is 25. That makes the band 0.33 eV wide at half its height in the cold, and 0.47 eV at 300 K. The two states' parabolas cross 0.42 eV up, which is the classical barrier to capture without light. Any error in HSE06's gap passes into these energies. Stiff modes rule the phonons' mean energy, and far softer ones the atoms' motion, so that Huang–Rhys factor can't be trusted. In our tests in GaN, this method's emission peaks were 0.15 to 0.9 eV too low.", "These further numbers aren't settled. At a charge of −1 the search for a trapped hole found one that is bound by 3.09 eV, but only 24% of it lies on its leading atom. The distortion that traps the hole costs 0.40 eV, so that its light would peak at 0.12 eV.", "The size correction reaches 3.6 eV, so the energy at a charge of −3 and −4 is less sure. Only the nearest neighbours are listed, so longer bonds may be left out. HSE06 often makes so wide a gap too narrow, by a few tenths of an eV or, in the widest, by over 2 eV, so levels may lie further from one edge or both than is given, and one just inside the true gap may be missed. The edges' error also passes into the formation energies of charged states, and of those with a shallow or localised carrier."]}, "run_times": {"this_property": ["Our DFT code, r²SCAN single point (8 atoms, 75 k-points): 7 s on 4 vCPUs (AMD EPYC).", "Our DFT code, HSE06 single point with band energies (8 atoms, 32 k-points, bands at 1 k-point): 26 s on 16 vCPUs (AMD EPYC).", "Our DFT code, r²SCAN single point with band energies (8 atoms, 147 k-points, bands at 4 k-points): 8 s on 4 vCPUs (AMD EPYC).", "Our DFT code, r²SCAN DFPT Γ-point phonons, permittivity and Born charges with their ground state (8 atoms, 75 k-points, further k-points of its own for the field's response): 17 s on 16 vCPUs (AMD EPYC).", "pydefect, finite-size charge corrections, 32 runs: 2 to 5 s each on 4 vCPUs, summing to 81 s.", "Its runs, timed or not, include those on the perfect crystal, and any on an element, but not those behind its hull of competing phases."]}}